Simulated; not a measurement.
{"material": "monolayer WSi₂N₄ on VSe₂", "family": "contacts to monolayer semiconductors", "design": {"channel": "WSi2N4", "contact": "VSe2", "face": null}, "system": "monolayer WSi₂N₄ on VSe₂", "channel": "WSi₂N₄", "contact": "VSe₂", "contact_structure": "1T", "contact_face": "(0001)", "method": "One unstrained sheet on a slab of the contact, relaxed in r²SCAN+rVV10 by our DFT code, with 0.1 eV of Gaussian smearing, from a structure that the learned potential PET-MAD had chosen and relaxed. The free sheet's HSE06 band edges, with spin–orbit shifts from r²SCAN in VASP, are placed by the electrostatic potential at the sheet's innermost atoms. The values are the cells' weighted mean.", "check_against_measurements": {"summary": "Against published spectra of 18 monolayers on clean conductors (such as those of Bruix et al.), hole barriers were 0.20 eV off (root mean square, and 0.64 at worst), and the change from one channel to another 0.13 eV off, while three monolayer transistors' electron barriers (Xing et al. and Liu et al.) were 0.16 to 0.63 eV under the calculated ones. The change from one contact to another is much less sure: in those spectra it was 0.23 eV off, no better than predicting no change (0.20), and in devices, mostly of thicker flakes that were calculated as one sheet, it was 0.34 eV off against 0.42, a gain that rests on one laboratory's series, with only 5 of 14 large calculated changes measured at half their size or more. One more measured contact gave no result, as its relaxation didn't settle. A later comparison, with one spectrum each of MoSSe, WSSe, PtTe₂, phosphorene, arsenene and PbI₂ (such as that of Sakano et al.), was worse: their hole barriers were 0.38 eV off (0.73 for phosphorene), and a change of channel 0.41 eV, against 0.73 for predicting none. Beyond those, only the dichalcogenides of Mo and W, PtSe₂, InSe and GaSe were compared. The other properties, the metallic compounds and most of the other contacts weren't.", "properties": {"electron barrier": {"bar": "missed, with an error of 0.23 eV in a change of contact in spectra, against 0.20 for predicting no change, though it met the bar in devices and, over all the spectra, for a change of channel", "least_change_taken_as_resolved": "0.45 eV"}, "hole barrier": {"bar": "missed, with an error of 0.23 eV in a change of contact in spectra, against 0.20 for predicting no change, though it met the bar in devices and, over all the spectra, for a change of channel", "least_change_taken_as_resolved": "0.45 eV"}}, "failed": {"a barrier's change between two contacts, against spectra": "an error in a change of 0.23 eV, against a bar of 0.40 and 0.20 for predicting no change, though it beat that against devices"}}, "limits": "This is an ideal, clean and static contact to an undoped sheet, unlike a metal that is evaporated straight onto one. The free sheet's edges are moved rigidly, which leaves out the contact's screening of the gap and the mixing of their states. Barriers read from transistors can be far lower. Only pure Fe, Co and Ni have spin, and no charge density wave is looked for, though a contact's free top layer can relax into one. The sheet can shift one thin slab's work function by up to about 0.3 eV.", "definitions": "The electron barrier is the sheet's conduction edge less the Fermi level, and the hole barrier the Fermi level less its valence edge. The spacing is between the two facing planes of atoms. The work of separation parts the two without letting either relax.", "free_sheet": {"structure": "MoSi₂N₄ type (α₁)", "lattice_A": [2.892, 2.892], "ionisation_energy_eV": 5.548, "electron_affinity_eV": 2.854}, "values": {"electron_barrier_eV": 2.17, "hole_barrier_eV": 0.524, "work_function_of_slab_underside_eV": 5.231, "vacuum_level_change_on_adding_sheet_eV": -0.204, "rigid_work_of_separation_J_per_m2": 0.307, "spacing_between_outer_planes_A": 3.396}, "cells": [{"contact_thickness": "2 layers", "contact_strains": [0.0021, 0.0021], "area_A2": 28.97, "weight": 1, "values": {"electron_barrier_eV": 2.17, "hole_barrier_eV": 0.524, "work_function_of_slab_underside_eV": 5.231, "vacuum_level_change_on_adding_sheet_eV": -0.204, "rigid_work_of_separation_J_per_m2": 0.307, "spacing_between_outer_planes_A": 3.396}, "largest_force_eV_per_A": 0.015, "structure_from_learned_potential": {"cell_A": [[5.784, 0.0, 0.0], [-2.892, 5.009, 0.0], [0.0, 0.0, 33.788]], "symbols": ["W", "N", "Si", "N", "N", "Si", "N", "W", "N", "Si", "N", "N", "Si", "N", "W", "N", "Si", "N", "N", "Si", "N", "W", "N", "Si", "N", "N", "Si", "N", "Se", "Se", "Se", "V", "V", "V", "Se", "Se", "Se", "Se", "Se", "Se", "V", "V", "V", "Se", "Se", "Se"], "positions_A": [[4.703, 0.012, 23.284], [4.703, 1.681, 24.554], [4.702, 1.679, 26.279], [6.149, 0.845, 26.788], [4.703, 1.682, 22.016], [4.705, 1.682, 20.288], [6.152, 0.851, 19.79], [3.257, 2.517, 23.284], [3.257, 4.186, 24.554], [3.256, 4.183, 26.279], [4.703, 3.349, 26.788], [3.257, 4.186, 22.014], [3.258, 4.188, 20.282], [4.702, 3.351, 19.788], [7.595, 0.012, 23.283], [7.594, 1.681, 24.554], [7.594, 1.679, 26.279], [9.041, 0.845, 26.788], [7.596, 1.682, 22.014], [7.599, 1.683, 20.284], [9.045, 0.845, 19.79], [6.15, 2.516, 23.284], [6.148, 4.186, 24.554], [6.148, 4.183, 26.279], [7.595, 3.349, 26.788], [6.15, 4.185, 22.014], [6.151, 4.184, 20.282], [7.598, 3.352, 19.782], [0.003, -0.002, 16.36], [2.894, 1.675, 16.362], [0.005, 3.343, 16.361], [0.966, 1.671, 14.81], [-1.923, 3.34, 14.807], [0.966, 5.013, 14.809], [-0.96, 1.671, 13.262], [1.931, 3.341, 13.262], [-0.96, 5.012, 13.261], [0.0, 0.0, 10.101], [2.892, 1.67, 10.101], [0.0, 3.339, 10.101], [0.964, 1.67, 8.555], [-1.928, 3.339, 8.555], [0.964, 5.009, 8.555], [-0.964, 1.67, 7.0], [1.928, 3.339, 7.0], [-0.964, 5.009, 7.0]]}, "structure_after_dft": {"cell_A": [[5.784, 0.0, 0.0], [-2.892, 5.009, 0.0], [0.0, 0.0, 33.788]], "symbols": ["W", "N", "Si", "N", "N", "Si", "N", "W", "N", "Si", "N", "N", "Si", "N", "W", "N", "Si", "N", "N", "Si", "N", "W", "N", "Si", "N", "N", "Si", "N", "Se", "Se", "Se", "V", "V", "V", "Se", "Se", "Se", "Se", "Se", "Se", "V", "V", "V", "Se", "Se", "Se"], "positions_A": [[4.694, 0.001, 23.253], [4.694, 1.67, 24.504], [4.694, 1.67, 26.238], [6.14, 0.836, 26.732], [4.694, 1.671, 22.003], [4.693, 1.67, 20.269], [6.14, 0.838, 19.779], [3.248, 2.506, 23.253], [3.248, 4.175, 24.504], [3.248, 4.175, 26.238], [4.694, 3.34, 26.732], [3.247, 4.175, 22.001], [3.246, 4.176, 20.267], [4.691, 3.339, 19.777], [7.586, 0.001, 23.252], [7.586, 1.67, 24.504], [7.586, 1.67, 26.238], [9.032, 0.836, 26.732], [7.586, 1.671, 22.002], [7.587, 1.67, 20.268], [9.032, 0.833, 19.779], [6.14, 2.505, 23.253], [6.14, 4.175, 24.504], [6.14, 4.175, 26.238], [7.586, 3.34, 26.732], [6.14, 4.174, 22.001], [6.139, 4.173, 20.267], [7.586, 3.34, 19.773], [0.001, -0.003, 16.381], [2.892, 1.675, 16.381], [0.003, 3.341, 16.382], [0.965, 1.67, 14.826], [-1.924, 3.34, 14.823], [0.964, 5.011, 14.826], [-0.962, 1.67, 13.28], [1.929, 3.34, 13.281], [-0.962, 5.011, 13.28], [0.0, 0.0, 10.17], [2.892, 1.67, 10.17], [0.0, 3.339, 10.17], [0.964, 1.67, 8.627], [-1.928, 3.339, 8.627], [0.964, 5.009, 8.627], [-0.964, 1.67, 7.069], [1.928, 3.339, 7.069], [-0.964, 5.009, 7.069]]}}], "run_times": ["starting structure from the learned potential PET-MAD (46 atoms): 35 s on 16 vCPUs (AMD EPYC).", "r²SCAN+rVV10 relaxation in our DFT code (46 atoms): 176 s on 16 vCPUs (AMD EPYC).", "r²SCAN+rVV10 single point in our DFT code (46 atoms): 246 s on 16 vCPUs (Intel Xeon).", "r²SCAN+rVV10 single points on the whole and its two parts in our DFT code (46 atoms): 149 s on 16 vCPUs (AMD EPYC)."]}